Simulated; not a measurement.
{"formula": "Hf2Cu3Ga", "space_group": "Fmmm", "property": "electric field gradients and quadrupole couplings", "method": {"name": "r²SCAN", "program": "dft", "known_error": "In our tests on 74 crystals, 83 quadrupole couplings of various elements lay typically 10% from the measured ones, and within 25% four times in five, though small ones can be far off."}, "notes": ["The gradients are for atoms at rest. Vzz is the tensor's principal value of largest size. A coupling is the size of eQVzz/h, for the isotope's tabulated quadrupole moment Q (Stone, IAEA, INDC(NDS)-0833, 2021). A site's number counts its element's sites in the structure's order.", "Spin–orbit coupling is left out, which can move the gradients at and beside Hf. In our tests it moved some heavy elements' by next to nothing, and Bi's in Bi₂Se₃ by over half."], "caution": "Some of these results are doubtful; see the notes after them.", "values": {"sites": {"Hf1": {"Vzz_1e21_V_per_m2": -18.8, "asymmetry": 0.04, "isotope": "177Hf", "quadrupole_coupling_size_MHz": 1534, "highest_NQR_line_MHz": 329}, "Hf2": {"Vzz_1e21_V_per_m2": -12.4, "asymmetry": 0.07, "isotope": "177Hf", "quadrupole_coupling_size_MHz": 1013, "highest_NQR_line_MHz": 217}, "Cu1": {"Vzz_1e21_V_per_m2": 4.8, "asymmetry": 0.37, "Vzz_axis": "along a", "isotope": "63Cu", "quadrupole_coupling_size_MHz": 25.5, "highest_NQR_line_MHz": 13.0}, "Cu2": {"Vzz_1e21_V_per_m2": 6.72, "asymmetry": 0.25, "Vzz_axis": "along a", "isotope": "63Cu", "quadrupole_coupling_size_MHz": 35.8, "highest_NQR_line_MHz": 18.1}, "Ga": {"Vzz_1e21_V_per_m2": 9.78, "asymmetry": 0.03, "isotope": "69Ga", "quadrupole_coupling_size_MHz": 40.4, "highest_NQR_line_MHz": 20.2}}}, "structure": {"cell": {"a": 6.04, "b": 8.428, "c": 14.607}, "sites": [["Hf", "8f", 0.25, 0.25, 0.25], ["Hf", "8g", 0.2441, 0, 0], ["Cu", "8i", 0, 0, 0.1661], ["Cu", "16m", 0, 0.2497, 0.417], ["Ga", "8i", 0, 0, 0.3336]], "relaxed_in": "r²SCAN", "starting_structure": "a calculated one from the Alexandria database"}, "ground_state": {"method": "r²SCAN", "program": "dft", "energy_above_hull_meV_per_atom": 70, "magnetic_order": "none"}, "notes_on_the_results": {"notes": ["By Löwdin's projections, Cu1's d orbitals hold 9.64 electrons, and dxy + dx²−y² − (dxz + dyz)/2 − dz² is −0.02, with z along the axis of Vzz; Cu2's d orbitals hold 9.66 electrons, and dxy + dx²−y² − (dxz + dyz)/2 − dz² is −0.03, with z along the axis of Vzz. These counts move charge from anions to cations, so they compare only between sites with like neighbours, and to about 0.03 electron. A positive imbalance makes Vzz more positive, but uneven p orbitals, which aren't counted, often outweigh it.", "At Hf1, Hf2 and Ga, a coarser mesh of k-points may change the gradient by up to a quarter, or by 0.04 × 10²¹ V/m² where it is small."]}, "run_times": {"this_property": ["r²SCAN single point with electric field gradients, 2 runs (12 atoms): 21 s (504 k-points) and 32 s (1,152 k-points) on 16 vCPUs (Intel Xeon).", "r²SCAN single point (12 atoms, 504 k-points): 25 s on 16 vCPUs (Intel Xeon).", "Together these used 21 vCPU-minutes."]}}